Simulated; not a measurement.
{"formula": "Ca3BrCl5", "space_group": "Cmmm", "property": "relaxed structure and formation energy", "method": {"name": "r²SCAN+rVV10", "program": "dft"}, "notes": ["A learned potential took the relaxation's first steps, and DFT finished it. No distortion of lower symmetry was looked for, except any that an order of spins or orbitals brings, so the crystal may be unstable against one.", "The hull is built from a list of measured and predicted phases of these elements, in the same method. Most of those were relaxed by a learned potential and then loosely by DFT, which in a few left the potential's cell as it was.", "A label such as Ca1 counts that element's sites, in the structure's order.", "The formation energy is relative to fcc Ca, solid Br₂ and Cl₂ molecules.", "Our list of phases has no other structure of this formula, so none was compared.", "The gap of a halide in r²SCAN+rVV10 is typically 25 to 35% too narrow, by our tests."], "structure": {"cell": {"a": 8.967, "b": 27.645, "c": 4.177}, "sites": [["Ca", "2a", 0, 0, 0], ["Ca", "2c", 0.5, 0, 0.5], ["Ca", "4i", 0, 0.336, 0], ["Ca", "4j", 0, 0.174, 0.5], ["Br", "4i", 0, 0.103, 0], ["Cl", "4h", 0.1973, 0, 0.5], ["Cl", "4i", 0, 0.2368, 0], ["Cl", "4i", 0, 0.4351, 0], ["Cl", "8q", 0.1963, 0.3322, 0.5]], "relaxed_in": "r²SCAN+rVV10", "before_relaxation": {"source": "a calculated one from the Alexandria database", "space_group": "Cmmm", "cell": {"a": 9.107, "b": 28.044, "c": 4.231}, "sites": [["Ca", "2a", 0, 0, 0], ["Ca", "2c", 0.5, 0, 0.5], ["Ca", "4i", 0, 0.3358, 0], ["Ca", "4j", 0, 0.1736, 0.5], ["Br", "4i", 0, 0.1033, 0], ["Cl", "4h", 0.1963, 0, 0.5], ["Cl", "4i", 0, 0.2361, 0], ["Cl", "4i", 0, 0.4354, 0], ["Cl", "8q", 0.1952, 0.3321, 0.5]]}}, "values": {"formation_energy_eV_per_atom": -2.708, "energy_above_hull_meV_per_atom": 16, "cohesive_energy_eV_per_atom": 4.34, "band_gap_eV": 5.52, "gap_is_direct": true, "least_direct_gap_eV": 5.52, "density_g_per_cm3": 2.42, "volume_Å3_per_atom": 28.76, "magnetic_order": "none", "dimensions_of_bonding": 3, "is_polar": false, "nearest_neighbours_Å": {"Ca–Cl": 2.71, "Ca–Br": 2.85}, "neighbours": {"Ca1 and Ca4": "4 Cl at 2.72 to 2.74 Å and 2 Br at 2.85 to 2.86 Å [CaCl₄Br₂ octahedron, angles 81 to 101°]", "Ca2 and Ca3": "6 Cl at 2.71 to 2.75 Å [CaCl₆ octahedron, angles 80 to 100°]", "Br": "3 Ca (1 at 2.85 and 2 at 2.86 Å)", "Cl1, Cl2, Cl3 and Cl4": "3 Ca at 2.71 to 2.75 Å"}, "lowest_mixture_of_other_formulas": [{"formula": "CaCl2", "space_group": "Pbca", "share_of_atoms": 0.833, "formation_energy_eV_per_atom": -2.808, "structure_is_by_analogy": true}, {"formula": "CaBr2", "space_group": "R-3m", "share_of_atoms": 0.167, "formation_energy_eV_per_atom": -2.298, "structure_is_from": "Alexandria"}], "energy_above_that_mixture_meV_per_atom": 16}, "notes_on_the_results": {"notes": ["Through their 2 Br and 4 Cl, Ca1 and Ca4 each share edges with 2 Ca, and corners with 8 Ca (Ca–Cl/Br–Ca 130 to 133°). Through their 6 Cl, Ca2 and Ca3 each share edges with 2 Ca, and corners with 8 Ca (Ca–Cl–Ca 130 to 131°).", "The CaCl₂ in the mixture lies 10 meV per atom below a measured form, which is in space group Pnnm (COD 1011280).", "The CaBr₂ in the mixture lies 7 meV per atom below a measured form, which is in space group Pnnm (COD 4031227).", "The relaxed crystal is itself among the listed phases, one from Alexandria.", "No moments survive from a start with parallel spins.", "The band gap is direct, at Γ."], "on_the_method": {"known_error": "On compounds with a large volume per atom in our tests, it missed measured formation enthalpies by 0.06 eV per atom and volumes by 1.7% on average. Its competing phases and elements may have used any of our builds. Put on one zero, their energies agreed within 0.13 meV per atom in nine of ten, but about one magnetic run in fifty ended in another state."}}, "run_times": {"relaxation_and_ground_state": ["The learned potential PET-MAD, first guess at the structure, which DFT may not use (18 atoms): 12 s on 4 vCPUs (Intel Xeon).", "r²SCAN+rVV10 single point (18 atoms, 18 k-points, spin-polarised): 13 s on 4 vCPUs (AMD EPYC).", "r²SCAN+rVV10 single point (18 atoms, 72 k-points): 10 s on 16 vCPUs (AMD EPYC).", "r²SCAN+rVV10 relaxation (18 atoms, 18 k-points, 4 steps): 6 s on 16 vCPUs (AMD EPYC).", "r²SCAN+rVV10 single point with band energies (18 atoms, 18 k-points, bands at 45 k-points): 9 s on 16 vCPUs (AMD EPYC).", "r²SCAN+rVV10 single point with band energies (18 atoms, 18 k-points, bands at 4 k-points): 9 s on 4 vCPUs (AMD EPYC).", "Together these used 8.9 vCPU-minutes."]}}